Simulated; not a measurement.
{"series": "Films of Al2NiSc (space group Cmcm) with diffuse faces", "what_changes": "the face and the current's direction", "about": "These values are gathered from the members' own records, and the series may have further members that aren't given here. A pair of members is compared in the methods that have both. The methods disagree on it if two put it in opposite orders, each by more than any stated margin, and it's otherwise too close to tell if one is within that margin. Signs are counted likewise. A percentage is null where the mean size is within the margin. Agreement between methods doesn't show that they're right.", "quantities": [{"quantity": "the resistivity at 10 nm and 295 K, in µΩ cm", "methods_and_checks": ["Plane-wave PAW DFT, on perfect crystals, each at its functional's own 0 K lattice. Each film or square line is a flawless single crystal at 295 K, with the bulk's bands, and with walls that are assumed to scatter every electron diffusely. Grain boundaries, liners, surface states and confinement are left out, so the narrowest widths only show that model's limit. It's solved in the relaxation-time approximation, in which each state takes the transport time of the nearest patch of the Fermi surface in the bulk's full Boltzmann solution for scattering by phonons. A mean is over 192 evenly spread orientations, as for long grains in series. This model passed its lab check on elemental metals' films. With diffuse faces the main method differed from 16 measured rises in resistivity of thin single-crystal films, of 6 elemental metals and nearly all from one laboratory, by 39% on average (12 too low), where our limit for passing is 50%, and gave about half of the one magnet's. It differed from 12 less certain values by a factor of 1.5 on average. An earlier study of this model missed a stricter limit on more films. Lines are unchecked. No compound has a firm check. The indices count a conventional cell whose a, b and c are 3.99, 9.50 and 6.66 Å."], "members": [{"member": "(001), with the current along [100]", "r²SCAN": 16.2, "PBEsol": 16.9, "RPBE": 18.3}, {"member": "(001), with the current at right angles to [100]", "r²SCAN": 25.3, "PBEsol": 26.6, "RPBE": 28.3}, {"member": "(100), with the current along [001]", "r²SCAN": 41.1, "PBEsol": 42.9, "RPBE": 45.2}, {"member": "(100), with the current at right angles to [001]", "r²SCAN": 27.4, "PBEsol": 28.8, "RPBE": 30.8}, {"member": "(010), with the current along [100]", "r²SCAN": 13.7, "PBEsol": 14.9, "RPBE": 15.9}, {"member": "(010), with the current at right angles to [100]", "r²SCAN": 30.7, "PBEsol": 33.5, "RPBE": 35.0}, {"member": "(110), with the current along [1-10]", "r²SCAN": 28.7, "PBEsol": 29.7, "RPBE": 31.7}, {"member": "(110), with the current at right angles to [1-10]", "r²SCAN": 40.0, "PBEsol": 41.9, "RPBE": 44.2}, {"member": "(101), with the current along [10-1]", "r²SCAN": 34.6, "PBEsol": 36.5, "RPBE": 38.3}, {"member": "(101), with the current at right angles to [10-1]", "r²SCAN": 26.7, "PBEsol": 28.2, "RPBE": 30.0}, {"member": "(011), with the current along [100]", "r²SCAN": 15.7, "PBEsol": 16.6, "RPBE": 17.9}, {"member": "(011), with the current at right angles to [100]", "r²SCAN": 34.0, "PBEsol": 35.2, "RPBE": 37.4}, {"member": "(111), with the current along [1-10]", "r²SCAN": 27.9, "PBEsol": 29.0, "RPBE": 30.9}, {"member": "(111), with the current at right angles to [1-10]", "r²SCAN": 35.5, "PBEsol": 37.4, "RPBE": 39.2}], "agreement": {"margin": 0.3, "all methods": {"on_each_member's_sign": {"agree": 14, "disagree": 0}, "on_each_pair's_order": {"agree": 89, "disagree": 0, "too_close_to_tell": 2}}, "PBEsol against r²SCAN": {"on_each_member's_sign": {"agree": 14, "disagree": 0}, "on_each_pair's_order": {"agree": 89, "disagree": 0, "too_close_to_tell": 2}, "mean_difference": 1.47, "mean_absolute_difference_as_percent_of_the_mean_size": 5.2, "mean_absolute_difference_in_changes_between_members_as_percent_of_their_mean_size": 6.2}, "RPBE against r²SCAN": {"on_each_member's_sign": {"agree": 14, "disagree": 0}, "on_each_pair's_order": {"agree": 90, "disagree": 0, "too_close_to_tell": 1}, "mean_difference": 3.26, "mean_absolute_difference_as_percent_of_the_mean_size": 11.5, "mean_absolute_difference_in_changes_between_members_as_percent_of_their_mean_size": 8.5}}}]}